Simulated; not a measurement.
{"material": "amorphous Ti₅₃Nb₃₇La₁₀ oxide", "nominal_atomic_percent": {"La": 3.19, "Nb": 11.8, "O": 68.1, "Ti": 16.91}, "how_its_cells_were_made": "The learned potential PET-MAD-S 1.6 cooled 6 melts of about 100 atoms (starting temperature 3300 to 3900 K) at 73 to 86 K/ps, with its pressure corrected to DFT's, to 45% of their starting temperature, and then to 300 K in a few ps. VASP, in r²SCAN+rVV10 without spin, then relaxed each glass's atoms and volume at 0 K. Springs kept the hot anions from pairing. So fast a quench leaves more disorder than a real glass has, and the composition may really crystallise or unmix.", "cell": "Number 1 of 6. One cell's values scatter about the glass's.", "atoms_in_the_cell": {"La": 3, "Nb": 11, "O": 66, "Ti": 17}, "structure": {"method": "A learned potential's quench, last relaxed in r²SCAN+rVV10 by our DFT code.", "cubic_cell_side_angstrom": 10.774, "positions_angstrom": {"La": [[5.16, 5.92, 1.71], [8.43, 1.24, 7.8], [2.02, 10.59, 9.01]], "Nb": [[1.16, 7.27, 8.23], [1.5, 1.7, 3.03], [4.7, 2.42, 3.55], [10.01, 1.68, 0.06], [2.83, 3.14, 7.58], [8.89, 7.28, 10.77], [2.17, 4.66, 4.3], [10.41, 6.85, 3.16], [6.09, 4.2, 9.09], [1.81, 8.97, 4.1], [7.01, 7.3, 4.62]], "O": [[10.35, 7.07, 7.15], [10.13, 5.41, 2.14], [5.58, 7.42, 5.92], [1.93, 6.25, 0.7], [3.58, 9.44, 2.96], [8.85, 9.64, 8.04], [0.63, 3.38, 10.57], [6.61, 10.67, 9.11], [3.4, 3.86, 0.48], [7.86, 5.54, 5.62], [1.57, 3.83, 2.5], [5.35, 3.52, 2.33], [4.28, 4.01, 8.34], [4.33, 8.05, 0.48], [8.29, 7.22, 8.9], [5.76, 0.87, 3.81], [6.97, 4.25, 0.07], [3.95, 0.08, 10.49], [5.64, 1.98, 0.01], [9.22, 10.65, 5.75], [9.31, 2.95, 1.48], [1.19, 5.46, 8.74], [2.86, 2.05, 9.37], [0.64, 5.78, 4.44], [5.6, 8.12, 8.52], [2.54, 4.41, 6.17], [1.89, 9.62, 0.82], [3.19, 7.13, 7.72], [10.66, 0.48, 9.6], [8.07, 2.47, 5.03], [6.89, 5.4, 8.02], [4.9, 5.84, 10.03], [0.81, 9.16, 7.42], [10.77, 7.72, 9.8], [9.31, 2.78, 9.43], [1.42, 7.79, 2.68], [5.8, 7.91, 3.09], [6.62, 0.54, 6.4], [10.15, 7.96, 1.36], [2.33, 8.18, 9.64], [8.56, 0.83, 3.13], [7.68, 8.85, 10.64], [7.09, 9.44, 4.4], [3.44, 5.62, 3.55], [0.07, 8.62, 4.74], [0.91, 2.88, 7.83], [3.34, 1.51, 2.0], [4.03, 9.91, 7.64], [2.87, 2.68, 4.24], [7.72, 6.43, 1.21], [5.44, 3.32, 5.04], [8.23, 7.89, 6.24], [6.22, 5.68, 3.86], [4.57, 9.83, 5.26], [6.71, 2.7, 8.31], [0.06, 2.45, 4.02], [0.6, 1.26, 1.48], [8.69, 7.27, 3.67], [8.29, 0.83, 0.25], [2.72, 8.05, 5.38], [9.46, 5.4, 10.45], [3.51, 1.66, 6.67], [9.5, 4.66, 7.57], [1.64, 0.11, 4.05], [8.0, 4.09, 3.08], [5.68, 10.24, 1.58]], "Ti": [[6.54, 0.37, 0.09], [9.1, 2.53, 3.38], [1.19, 7.94, 0.56], [4.83, 0.32, 6.51], [10.66, 4.04, 8.82], [4.17, 8.28, 6.58], [3.76, 9.66, 1.07], [8.53, 6.16, 7.28], [3.85, 2.03, 0.18], [4.23, 7.36, 9.46], [9.84, 8.96, 6.55], [1.73, 4.45, 0.79], [7.06, 4.19, 4.67], [8.48, 4.6, 1.06], [7.78, 0.37, 4.74], [5.44, 9.69, 3.39], [7.31, 8.9, 8.85]]}}, "density": {"method": "The volume that VASP's r²SCAN+rVV10 gave after the learned potential's quench.", "known_error": "It was 4% from the measured density (root mean square) in 45 oxide glasses and dense films.", "g_per_cm3": 4.39}, "thermal_conductivity": {"method": "Calculated by the harmonic theory of Allen and Feldman, in r²SCAN+rVV10 without spin, by our plane-wave PAW DFT code. That relaxed the cell's atoms again at its volume, to 0.003 eV/Å, and found its force constants by perturbation theory, at 500 eV and Γ. They were interpolated to 4×4×4 wavevectors, with the long-ranged forces of the Born charges. A mode's diffusivity sums its couplings to the others by the heat flux, and we gave that sum's delta function a Gaussian's standard deviation of 1.2 meV, which is four spacings of the lower half of the modes. The modes have Bose–Einstein statistics, and the structure is frozen at every temperature. Anharmonicity, the long free paths of sound waves, any electrons' heat and a film's interfaces are left out.", "known_error": "It usually reads low, and it failed its check on films. For about 55 bulk oxide glasses at room temperature, it gave a median 0.8 of the measured value, and 0.65 to 1.1 for eight in ten. About a quarter of those were measured as diffusivities, which we multiplied by our own heat capacities. For 19 oxide and nitride films the median was 0.8 too, but that range was 0.5 to 1.6, and it predicted the changes between one laboratory's films no better than assuming none. In–Zn and In–Ga–Zn oxides read 0.45 to 0.75, and no oxide of Hf or Zr could be checked. Other temperatures are nearly unchecked, and the cold values can be much lower still, as Si₃N₄'s was at 100 K.", "cautions": ["Some of these results are doubtful; see the notes after them."], "at_300_k_w_per_m_k": 0.916, "along_x_y_and_z_at_300_k_w_per_m_k": [0.985, 0.885, 0.88], "by_temperature_w_per_m_k": {"100 K": 0.439, "150 K": 0.619, "200 K": 0.75, "250 K": 0.846, "300 K": 0.916, "400 K": 1.01, "500 K": 1.06, "600 K": 1.09}, "notes_on_the_results": {"cautions": ["In this cell, some interpolated modes away from Γ are imaginary, and are left out."]}}, "dielectric_response": {"method": "Perturbation theory in r²SCAN+rVV10 by our DFT code, on a shifted 2×2×2 mesh, with the ions' part from the harmonic modes at Γ. One soft mode can dominate that part in a cell.", "known_error": "These weren't themselves checked against measurements. In 356 oxide cells both constants were a median 2% above those of a method in VASP, whose static constant erred by about 25% against measured oxides. That one was 1.6 to 1.8 times too high for five of nine films with much La or Zr, and only 0.4 to 0.6 of the four highest measured constants, those of Nb₂O₅, SrTa₂O₆, LaLuO₃ and a bismuth borate.", "electronic_dielectric_constant": 4.97, "static_dielectric_constant": 33.4, "mean_born_charges_e": {"La": 4.66, "Nb": 6.29, "O": -2.59, "Ti": 5.15}}, "run_times": ["r²SCAN+rVV10 relaxation, perturbation theory with a field and Allen–Feldman sums in our DFT code (97 atoms): 545 s on 16 vCPUs (AMD EPYC)."]}